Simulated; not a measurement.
{"formula": "Y6BiP3S2", "space_group": "C2/m", "property": "Bader charges", "method": {"name": "r²SCAN, with Bader's analysis of the density", "program": "our DFT code", "known_error": "In our tests on over 100 crystals, our DFT code's and VASP's mean charges of an element differed by 0.01 e in the median, and by about 0.3 e at most, in perchlorates, where our DFT code's match a calculation with all the electrons."}, "notes": ["Sites are numbered by element in the order of the structure's list, and are given only where an element's atoms differ by 0.05 e or more.", "A Bader charge is not an oxidation state: in a salt it's usually smaller, and in an alloy it also counts how the atoms share the space.", "Our own script averages the atoms' charges, and gives any maximum of the density on a bond between two like atoms of a non-metal or metalloid to those atoms.", "Electrons between the atoms, as in an electride, count as an atom's unless the density has a maximum there.", "The values leave out spin–orbit coupling."], "values": {"mean_charges_e": {"Y": 1.8, "Bi": -1.65, "P": -2.01, "S": -1.57}, "charges_of_unlike_sites_e": {"Y1": 1.85, "Y2": 1.8, "Y3": 1.75}, "mean_basin_volumes_Å3": {"Y": 15.6, "Bi": 38.9, "P": 31.1, "S": 29.8}}, "structure": {"cell": {"a": 17.742, "b": 4.05, "c": 8.174, "beta": 103.79}, "sites": [["Y", "4i", 0.1653, 0, 0.5887], ["Y", "4i", 0.1749, 0, 0.0809], ["Y", "4i", 0.4989, 0, 0.271], ["Bi", "2a", 0, 0, 0], ["P", "2c", 0, 0, 0.5], ["P", "4i", 0.3339, 0, 0.1698], ["S", "4i", 0.3302, 0, 0.662]], "relaxed_in": "r²SCAN", "starting_structure": "a calculated one from the Alexandria database"}, "ground_state": {"method": "r²SCAN", "program": "our DFT code", "energy_above_hull_meV_per_atom": 61, "magnetic_order": "none"}, "run_times": {"this_property": ["Our DFT code, r²SCAN single point with Bader charges (12 atoms, 288 k-points): 12 s on 16 vCPUs (AMD EPYC)."]}}